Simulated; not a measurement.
{"formula": "ScMoB2", "space_group": "Amm2", "property": "Bader charges", "method": {"name": "r²SCAN, with Bader's analysis of the density", "program": "our DFT code", "known_error": "In our tests on over 100 crystals, our DFT code's and VASP's mean charges of an element differed by 0.01 e in the median, and by about 0.3 e at most, in perchlorates, where our DFT code's match a calculation with all the electrons."}, "notes": ["Sites are numbered by element in the order of the structure's list, and are given only where an element's atoms differ by 0.05 e or more.", "A Bader charge is not an oxidation state: in a salt it's usually smaller, and in an alloy it also counts how the atoms share the space.", "Our own script averages the atoms' charges, and gives any maximum of the density on a bond between two like atoms of a non-metal or metalloid to those atoms.", "Electrons between the atoms, as in an electride, count as an atom's unless the density has a maximum there."], "structure": {"cell": {"a": 3.107, "b": 3.258, "c": 9.015}, "sites": [["Sc", "2a", 0, 0, 0], ["Mo", "2b", 0.5, 0, 0.2892], ["B", "2a", 0, 0, 0.7134], ["B", "2b", 0.5, 0, 0.6089]], "relaxed_in": "r²SCAN", "starting_structure": "a calculated one, made by putting other elements into a structure from the Materials Project or the Crystallography Open Database and relaxing it with the learned potential PET-OMat"}, "values": {"mean_charges_e": {"Sc": 1.53, "Mo": 0.35, "B": -0.94}, "charges_of_unlike_sites_e": {"B1": -0.83, "B2": -1.06}, "mean_basin_volumes_Å3": {"Sc": 9.4, "Mo": 15.9, "B": 10.2}}, "ground_state": {"method": "r²SCAN", "program": "our DFT code", "energy_above_hull_meV_per_atom": 53, "magnetic_order": "none"}, "run_times": {"this_property": ["Our DFT code, r²SCAN single point with Bader charges (4 atoms, 4,500 k-points): 29 s on 4 vCPUs (AMD EPYC)."]}}